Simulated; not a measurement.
{"formula": "Ba2Hf7O16", "space_group": "R-3", "property": "band gap under pressure", "method": {"name": "r²SCAN, from cells of slightly less and more volume with the shape and atoms relaxed, at 0 K", "program": "dft", "known_error": "In our tests of r²SCAN on nine mostly stiff crystals without moments, the gap's dE/d ln V was on average 1.0 eV from the measured one and its dE/dP 7 meV per GPa, though a soft crystal's error per GPa can be many times that."}, "notes": ["The slopes leave out spin–orbit coupling, which can change them.", "The remaining notes are on the crystal's structure and ground state.", "The gap in r²SCAN is typically 20 to 30% too narrow, by our tests."], "structure": {"cell": {"a": 6.437, "c": 27.028}, "sites": [["Ba", "6c", 0, 0, 0.3339], ["Hf", "3a", 0, 0, 0], ["Hf", "18f", 0.0028, 0.3672, 0.8835], ["O", "6c", 0, 0, 0.2337], ["O", "6c", 0, 0, 0.4328], ["O", "18f", 0.0053, 0.2677, 0.9549], ["O", "18f", 0.0126, 0.285, 0.1373]], "relaxed_in": "r²SCAN", "starting_structure": "a calculated one from the Materials Project"}, "values": {"gap_slope_with_pressure_meV_per_GPa": 13.0, "gap_slope_with_log_volume_eV": -2.55, "least_direct_gap_slope_with_log_volume_eV": -1.98, "hydrostatic_bulk_modulus_GPa": 197}, "ground_state": {"method": "r²SCAN", "program": "dft", "energy_above_hull_meV_per_atom": 46, "band_gap_eV": 4.62, "band_gap_with_spin_orbit_eV": 4.61, "magnetic_order": "none"}, "notes_on_the_results": {"notes": ["With 2% less and more volume (steps of 0.02 in ln V), and the shape and atoms relaxed, the pressure changes by +4.11 and −3.76 GPa, which is a bulk modulus of 197 GPa. Each 1% of volume changes a by 0.35% and c by 0.29%.", "The r²SCAN gap changes by +50 meV when squeezed and by −52 meV when stretched, so dE/d ln V is −2.55 eV and dE/dP is 13.0 meV per GPa.", "The least direct gap changes by +37 meV when squeezed and by −42 meV when stretched, so its dE/d ln V is −1.98 eV and its dE/dP is 10.1 meV per GPa."]}, "run_times": {"this_property": ["r²SCAN relaxation in a fixed cell, 5 runs (25 atoms, 196 k-points): from 20 s (2 steps) to 42 s (5 steps) on 16 vCPUs (AMD EPYC), summing to 2.6 min.", "r²SCAN single point with band energies, 3 runs (25 atoms, 32 k-points, bands at 38 k-points): 12 to 15 s each on 16 vCPUs (AMD EPYC), summing to 39 s.", "Together these used 51 vCPU-minutes."]}}